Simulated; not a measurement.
{"material": "Cd(0001) on TiSi(110) (FeB structure)", "family": "metal films on silicides and a germanide", "design": {"metal": "Cd(0001)", "substrate": "TiSi(110)"}, "interface": "Cd(0001) on TiSi(110) (FeB structure)", "metal_structure": "hcp", "model": "A clean film on a clean face, at 0 K. It is strained to a common cell with at least six of its atoms to a layer, and never to a smaller one or a multiple of that, even where the two lattices match, so it usually meets the face at many different sites. The work of adhesion is the work to part them, or twice the metal's surface energy if that is less. The contact angle follows from it by the Young–Dupré equation.", "method": "r²SCAN+rVV10 with PAW at 450 eV, in the DFT code. The learned potential PET-MAD searched for the face's reconstruction and the film's placing, and DFT relaxed the lowest that it found, with the ceramic's lower half held and the film's outer layers rigid. There is no dipole correction. Each material's crystal and surface energy, and an insulator's band edges, were calculated once beforehand, and aren't among this design's timed runs.", "check_against_measurements": {"summary": "No measurement of wetting was found for these crystals, so the values are unchecked. On insulating oxides and halides, the same method's changes were 0.73 J/m² off, against 0.84 for predicting none.", "properties": {}}, "work_of_adhesion_J_per_m2": 0.92, "work_to_part_J_per_m2": 1.34, "work_to_part_before_sides_relax_J_per_m2": 1.77, "work_to_part_by_PET_MAD_J_per_m2": 1.19, "given_back_as_sides_relax_J_per_m2": {"film": 0.33, "ceramic": 0.1}, "contact_angle_degrees": 0, "metal_surface_energy_J_per_m2": 0.46, "ceramic_surface_energy_mean_of_both_faces_J_per_m2": 2.13, "first_layer_above_highest_ceramic_atom_angstrom": 1.98, "first_layer_to_nearest_ceramic_atom": {"Cd–Ti": {"least_angstrom": 2.91, "mean_angstrom": 3.07, "film_atoms": 10, "film_atoms_near_the_least": 9, "near_means_within_angstrom": 0.35}, "Cd–Si": {"least_angstrom": 2.69, "mean_angstrom": 2.98, "film_atoms": 10, "film_atoms_near_the_least": 6, "near_means_within_angstrom": 0.35}}, "in_the_top_angstrom_of_a_cell_of_the_bare_face": "2 Ti and 2 Si", "area_angstrom2": 74.1, "film_principal_strains": [0.0018, -0.0312], "angle_as_laid_between_film_shortest_in_plane_bond_and_face_shortest_repeat_degrees": 30.8, "k_mesh": [5, 2, 1], "crystals": ["TiSi is indexed in Pnma, with a = 6.490 Å, b = 3.627 Å, c = 4.982 Å, as DFT relaxed it. It started from the Materials Project's entry mp-7092, which PET-MAD relaxed first."], "structure_relaxed_by_PET_MAD": {"cell_angstrom": [[0.0, 4.982, 0.0], [-14.871, 0.0, 0.0], [0.0, 0.0, 30.409]], "elements": ["Ti", "Ti", "Si", "Si", "Si", "Si", "Ti", "Ti", "Ti", "Ti", "Si", "Si", "Si", "Si", "Ti", "Ti", "Ti", "Ti", "Si", "Si", "Si", "Si", "Ti", "Ti", "Ti", "Ti", "Si", "Si", "Si", "Si", "Ti", "Ti", "Ti", "Ti", "Si", "Si", "Si", "Si", "Ti", "Ti", "Ti", "Ti", "Si", "Si", "Si", "Si", "Ti", "Ti", "Cd", "Cd", "Cd", "Cd", "Cd", "Cd", "Cd", "Cd", "Cd", "Cd", "Cd", "Cd", "Cd", "Cd", "Cd", "Cd", "Cd", "Cd", "Cd", "Cd", "Cd", "Cd", "Cd", "Cd", "Cd", "Cd", "Cd", "Cd", "Cd", "Cd", "Cd", "Cd", "Cd", "Cd", "Cd", "Cd", "Cd", "Cd", "Cd", "Cd"], "positions_angstrom": [[-4.183, 0.537, 5.5], [-11.619, 0.537, 5.5], [-3.343, 3.033, 5.557], [-10.778, 3.033, 5.557], [-6.635, 0.743, 5.789], [-14.07, 0.743, 5.789], [-5.826, 3.125, 6.436], [-13.261, 3.125, 6.436], [-1.314, 1.878, 6.877], [-8.749, 1.878, 6.877], [-0.588, 4.31, 7.066], [-8.023, 4.31, 7.066], [-3.753, 1.825, 7.554], [-11.188, 1.825, 7.554], [-3.01, 4.371, 7.901], [-10.446, 4.371, 7.901], [-5.887, 0.645, 8.375], [-13.323, 0.645, 8.375], [-5.128, 3.234, 8.849], [-12.563, 3.234, 8.849], [-0.9, 0.722, 9.093], [-8.335, 0.722, 9.093], [-0.153, 3.131, 9.51], [-7.588, 3.131, 9.51], [-3.016, 1.867, 10.016], [-10.446, 1.865, 10.015], [-2.291, 4.304, 10.371], [-9.702, 4.279, 10.418], [-5.484, 1.768, 10.679], [-12.905, 1.751, 10.677], [-4.717, 4.358, 11.113], [-12.151, 4.335, 11.112], [-0.156, 0.615, 11.553], [-7.612, 0.658, 11.594], [-6.857, 3.216, 11.985], [-14.285, 3.165, 11.975], [-2.536, 0.701, 12.39], [-10.067, 0.711, 12.335], [-1.853, 3.129, 12.536], [-9.308, 3.143, 12.735], [-4.723, 1.862, 13.113], [-12.268, 1.821, 13.162], [-3.948, 4.26, 13.633], [-11.525, 4.259, 13.626], [-7.172, 1.905, 13.96], [-14.813, 1.818, 13.944], [-6.394, 4.419, 14.156], [-13.973, 4.327, 14.161], [-5.344, 3.11, 16.669], [-4.012, 5.587, 16.014], [-8.375, 3.178, 16.147], [-6.97, 5.63, 16.85], [-11.233, 2.897, 15.965], [-9.513, 5.621, 15.069], [-14.204, 2.988, 16.794], [-12.59, 5.463, 16.574], [-17.144, 2.927, 15.433], [-15.817, 5.389, 16.286], [-7.164, 4.152, 19.489], [-5.523, 6.653, 19.368], [-10.1, 4.2, 18.426], [-8.637, 6.681, 19.129], [-12.985, 4.083, 19.468], [-11.506, 6.618, 19.254], [-16.055, 4.098, 19.371], [-14.563, 6.534, 19.292], [-4.042, 4.191, 19.245], [-17.482, 6.712, 18.411], [-5.613, 3.27, 22.123], [-4.126, 5.761, 22.123], [-8.588, 3.27, 22.123], [-7.1, 5.761, 22.123], [-11.562, 3.27, 22.123], [-10.074, 5.761, 22.123], [-14.536, 3.27, 22.123], [-13.049, 5.761, 22.123], [-17.51, 3.27, 22.123], [-16.023, 5.761, 22.123], [-7.1, 4.101, 24.909], [-5.613, 6.592, 24.909], [-10.074, 4.101, 24.909], [-8.588, 6.592, 24.909], [-13.049, 4.101, 24.909], [-11.562, 6.592, 24.909], [-16.023, 4.101, 24.909], [-14.536, 6.592, 24.909], [-4.126, 4.101, 24.909], [-17.51, 6.592, 24.909]]}, "structure_relaxed_by_DFT": {"cell_angstrom": [[0.0, 4.982, 0.0], [-14.871, 0.0, 0.0], [0.0, 0.0, 30.409]], "elements": ["Ti", "Ti", "Si", "Si", "Si", "Si", "Ti", "Ti", "Ti", "Ti", "Si", "Si", "Si", "Si", "Ti", "Ti", "Ti", "Ti", "Si", "Si", "Si", "Si", "Ti", "Ti", "Ti", "Ti", "Si", "Si", "Si", "Si", "Ti", "Ti", "Ti", "Ti", "Si", "Si", "Si", "Si", "Ti", "Ti", "Ti", "Ti", "Si", "Si", "Si", "Si", "Ti", "Ti", "Cd", "Cd", "Cd", "Cd", "Cd", "Cd", "Cd", "Cd", "Cd", "Cd", "Cd", "Cd", "Cd", "Cd", "Cd", "Cd", "Cd", "Cd", "Cd", "Cd", "Cd", "Cd", "Cd", "Cd", "Cd", "Cd", "Cd", "Cd", "Cd", "Cd", "Cd", "Cd", "Cd", "Cd", "Cd", "Cd", "Cd", "Cd", "Cd", "Cd"], "positions_angstrom": [[-4.183, 0.537, 5.5], [-11.619, 0.537, 5.5], [-3.343, 3.033, 5.557], [-10.778, 3.033, 5.557], [-6.635, 0.743, 5.789], [-14.07, 0.743, 5.789], [-5.826, 3.125, 6.436], [-13.261, 3.125, 6.436], [-1.314, 1.878, 6.877], [-8.749, 1.878, 6.877], [-0.588, 4.31, 7.066], [-8.023, 4.31, 7.066], [-3.753, 1.825, 7.554], [-11.188, 1.825, 7.554], [-3.01, 4.371, 7.901], [-10.446, 4.371, 7.901], [-5.887, 0.645, 8.375], [-13.323, 0.645, 8.375], [-5.128, 3.234, 8.849], [-12.563, 3.234, 8.849], [-0.9, 0.722, 9.093], [-8.335, 0.722, 9.093], [-0.153, 3.131, 9.51], [-7.588, 3.131, 9.51], [-3.028, 1.868, 10.004], [-10.459, 1.866, 10.003], [-2.298, 4.304, 10.369], [-9.708, 4.279, 10.417], [-5.51, 1.776, 10.683], [-12.931, 1.758, 10.678], [-4.746, 4.362, 11.112], [-12.18, 4.335, 11.111], [-0.176, 0.607, 11.564], [-7.65, 0.658, 11.617], [-6.892, 3.216, 11.977], [-14.314, 3.157, 11.979], [-2.582, 0.688, 12.37], [-10.123, 0.72, 12.324], [-1.888, 3.109, 12.516], [-9.352, 3.146, 12.72], [-4.764, 1.857, 13.127], [-12.316, 1.824, 13.17], [-3.95, 4.235, 13.632], [-11.553, 4.257, 13.616], [-7.204, 1.926, 13.952], [-14.86, 1.809, 13.938], [-6.404, 4.437, 14.132], [-14.0, 4.323, 14.179], [-5.307, 3.058, 16.536], [-3.915, 5.579, 15.978], [-8.367, 3.161, 16.136], [-6.898, 5.587, 16.839], [-11.214, 2.869, 15.899], [-9.48, 5.583, 15.036], [-14.158, 2.966, 16.779], [-12.547, 5.44, 16.596], [-17.058, 2.984, 15.41], [-15.759, 5.417, 16.38], [-7.178, 4.126, 19.458], [-5.539, 6.653, 19.34], [-10.114, 4.171, 18.379], [-8.626, 6.648, 19.122], [-12.976, 4.073, 19.457], [-11.497, 6.604, 19.288], [-16.067, 4.088, 19.366], [-14.574, 6.532, 19.288], [-4.079, 4.184, 19.189], [-17.51, 6.69, 18.447], [-5.602, 3.265, 22.054], [-4.115, 5.756, 22.054], [-8.576, 3.265, 22.054], [-7.089, 5.756, 22.054], [-11.55, 3.265, 22.054], [-10.063, 5.756, 22.054], [-14.524, 3.265, 22.054], [-13.037, 5.756, 22.054], [-17.498, 3.265, 22.054], [-16.011, 5.756, 22.054], [-7.089, 4.095, 24.84], [-5.602, 6.586, 24.84], [-10.063, 4.095, 24.84], [-8.576, 6.586, 24.84], [-13.037, 4.095, 24.84], [-11.55, 6.586, 24.84], [-16.011, 4.095, 24.84], [-14.524, 6.586, 24.84], [-4.115, 4.095, 24.84], [-17.498, 6.586, 24.84]]}, "work_of_adhesion_is_capped": "The calculated work to part is larger than the metal's own work of cohesion, so the work of adhesion is the latter. The work to part is the interface's, and a margin of under about 0.1 J/m² doesn't settle which would break first.", "notes_on_the_results": {"warnings": ["In every placing that PET-MAD tried, some atom left its layer, so this interface is not abrupt."]}, "run_times": ["search of a film's placings with PET-MAD (88 atoms): 66 s on 16 vCPUs (AMD EPYC).", "r²SCAN+rVV10 relaxation of a slab, 5 runs (40 to 88 atoms): 37 to 369 s each on 16 vCPUs (AMD EPYC, Intel Xeon)."]}